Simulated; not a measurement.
{"material": "amorphous SiO₂/largely crystalline HfO₂ with an oxide layer of 50% Gd and 50% Tm", "family": "dipole layers between amorphous silica and largely crystalline hafnia", "design": {"dopant": "Tm", "codopant": "Gd", "share": 50}, "added_cations_1e14_per_cm2": {"Gd": 3.63, "Tm": 3.63}, "method": "Learned potentials made this structure. NEP89 quenched the two films, and PET-MAD relaxed them, and then, with every mass set to 25 u, melted the middle of the stack at 5000 K, held it at 3200 K for 4.5 ps, cooled it to 1400 K in 9 ps and then to 100 K, and relaxed it. r²SCAN in VASP at 420 eV (PAW, Γ point, dipole correction) then relaxed it for up to 12 steps, towards 0.12 eV/Å. Atoms tagged 0 stayed where the potentials put them, and those tagged 2 moved as one body. A threshold shift is the vacuum step of a blank, which is the same stack with a layer of HfO₂, less this stack's. The learned potential is poor for open 4f shells, so it melted Y in place of Gd, and only the DFT relaxation tells the two apart. There Gd is trivalent, with its 4f electrons held in the core, so their levels are left out of the gap. The learned potential is poor for open 4f shells, so it melted Lu in place of Tm, and only the DFT relaxation tells the two apart. There Tm is trivalent, with its 4f electrons held in the core, so their levels are left out of the gap. Our DFT code has no PAW file of Eu, Gd or Yb with 4f in the core, so VASP calculated these cells. The undoped ones are our DFT code's.", "check_against_measurements": "This method missed its check: for six elements, differences between mean shifts were 0.32 V off, where 0.25 was allowed and predicting no change gives 0.44. That supports a large change's direction, and not its size. The other quantities are unchecked. Measured with Gd alone, in other stacks: about −0.35 V from a cap of unknown dose, though +0.11 V without the gate's silicon overlayer (Caraveo-Frescas et al., Applied Physics Letters, 2012). No measured shift was compared for Tm.", "limits": "There is no silicon channel, gate metal or fixed charge, and the layer was put at the interface by hand. The potentials have no explicit long-range electrostatics. PET-MAD's energies favour large dipoles more than r²SCAN's do, so it probably exaggerates differences between layers. The slab's free faces can set its gap. The melt's height is fixed by an assumed volume for each oxide, which the added thickness mostly repeats.", "note": "This is one small glass. Its step scatters from glass to glass by 0.6 to 1.2 V, depending on the layer, so only the mean of many is a prediction. A state's shares are of its weight inside VASP's PAW spheres, and another division would give other shares.", "caution": "Some of these results are doubtful; see the notes after them.", "zero_of_the_shifts": "The blank only adds HfO₂ to HfO₂, which should shift nothing, yet its vacuum step lies 0.26 ± 0.05 V from that of the stack with no layer, for an unknown cause. So the zero of these shifts is unsure by about that much, and those from the blank were mostly more negative than the measured ones.", "threshold_shift_of_all_cells_V": {"mean": -0.281, "standard_error": 0.082, "cells": 128, "mean_from_the_stack_with_no_layer": -0.016}, "r2SCAN": {"vacuum_step_hafnia_less_silica_eV": 0.052, "slab_gap_eV": 3.965, "highest_filled_state_shares": {"Si": 0.0, "O": 0.92, "Hf": 0.07, "Tm": 0.0, "Gd": 0.0}, "lowest_empty_state_shares": {"Si": 0.15, "O": 0.43, "Hf": 0.04, "Tm": 0.05, "Gd": 0.32}, "threshold_shift_V": -1.657, "largest_force_left_eV_per_angstrom": 0.373, "dopants": {"Gd": {"effective_coordination_number": 4.51, "oxygen_bond_angstrom": 2.228, "share_of_its_oxygens_on_Si": 0.27, "share_of_its_oxygens_on_Hf": 0.73}, "Tm": {"effective_coordination_number": 6.0, "oxygen_bond_angstrom": 2.254, "share_of_its_oxygens_on_Si": 0.25, "share_of_its_oxygens_on_Hf": 0.85}}, "Si_O_Si_bridges": 44, "oxygens_on_one_Si": 8, "O_O_bonds": 0}, "structure_from_the_learned_potentials": {"cell_angstrom": [10.5, 10.5, 29.0], "elements": "Si Si O O Si O O Si O Si Si Si O O O O Si Si O O O O Si O O O O O Si O Si O O O O O Si O Si O Si O O O O O O O O O Si O Si Si Si Si O Si O O O O O Si Si O O O O O O Si O Hf O Hf O O O O O O O O O Hf O Hf Hf O O O O O O Hf Hf O Hf Hf O O O O O O Hf Hf O Hf Hf Hf O O Hf O Hf O O Hf O Hf O O Hf Hf O Hf O O O O O O Hf O O O O Hf O Hf O O O Tm Gd Gd Tm O O Tm O O O O Gd Tm O Gd O O O O", "tags": "01100001000110100010110101011010010101101011100000010111000111101101010122212111112121121221121211112112222111212221222222221211222111221122111111111111111111111111", "positions_angstrom": [[4.136, 7.156, 6.413], [6.311, 8.186, 12.441], [9.031, 5.001, 10.806], [8.192, 3.64, 8.732], [0.783, 10.255, 6.065], [3.46, 0.611, 9.098], [5.888, 6.121, 8.632], [6.695, 4.161, 14.771], [10.328, 5.417, 8.01], [1.398, 2.364, 6.559], [1.23, 7.497, 5.984], [6.886, 7.108, 15.088], [7.473, 8.26, 11.311], [1.045, 3.868, 6.135], [2.874, 2.792, 10.357], [9.166, 0.664, 8.93], [3.33, 0.616, 7.49], [4.938, 7.411, 9.029], [8.108, 3.692, 15.43], [4.761, 0.127, 6.951], [3.767, 0.38, 14.333], [6.253, 3.558, 13.35], [5.347, 4.935, 7.61], [3.258, 0.564, 11.775], [4.253, 4.158, 8.519], [5.545, 7.138, 16.01], [7.31, 9.97, 7.166], [0.9, 6.138, 10.144], [9.135, 8.346, 11.066], [4.71, 5.647, 6.294], [8.692, 3.537, 10.272], [0.608, 2.029, 7.94], [0.932, 1.259, 5.43], [1.148, 0.749, 10.231], [3.703, 7.352, 7.972], [3.8, 5.118, 11.076], [5.804, 9.42, 7.235], [5.462, 3.227, 10.713], [10.38, 5.759, 11.401], [8.168, 1.87, 6.785], [0.014, 1.469, 9.329], [9.794, 10.191, 6.662], [0.384, 1.819, 14.434], [5.147, 9.321, 12.516], [9.537, 9.798, 11.647], [0.265, 6.257, 5.541], [1.03, 7.616, 7.614], [5.348, 8.243, 6.167], [2.071, 10.156, 7.084], [5.714, 8.797, 8.738], [7.937, 3.423, 7.158], [5.685, 1.266, 12.471], [8.584, 0.428, 7.409], [2.717, 1.174, 10.397], [4.076, 3.859, 10.126], [4.051, 6.584, 11.736], [6.418, 3.913, 6.981], [10.377, 4.962, 6.448], [2.784, 7.264, 5.557], [4.241, 7.558, 10.451], [9.824, 7.179, 12.006], [10.042, 2.625, 10.375], [7.818, 2.658, 11.424], [0.256, 6.779, 8.779], [4.454, 0.251, 12.855], [7.514, 8.89, 18.027], [2.973, 2.084, 6.86], [9.621, 7.847, 9.509], [0.846, 8.879, 5.214], [2.926, 6.96, 12.768], [8.918, 4.305, 6.203], [6.257, 2.686, 12.003], [3.746, 0.235, 23.722], [10.366, 7.233, 22.258], [6.232, 1.984, 21.958], [8.834, 5.526, 19.695], [6.229, 5.483, 21.965], [10.027, 7.187, 20.225], [7.614, 5.582, 17.814], [4.862, 3.774, 20.084], [2.368, 3.668, 19.718], [2.459, 7.282, 19.385], [0.98, 8.982, 21.966], [7.564, 7.181, 19.904], [0.978, 5.484, 21.971], [9.191, 5.446, 16.346], [4.836, 1.994, 18.092], [2.453, 1.984, 23.35], [9.34, 2.024, 16.058], [8.994, 3.732, 23.727], [8.955, 1.989, 21.762], [4.91, 7.21, 20.117], [10.171, 0.216, 20.044], [3.708, 1.99, 21.766], [7.67, 0.254, 19.809], [10.365, 3.733, 22.255], [3.567, 1.964, 19.602], [2.039, 2.049, 17.448], [0.885, 3.728, 18.306], [8.72, 1.944, 19.634], [6.23, 8.982, 21.963], [7.139, 5.685, 14.411], [7.683, 3.714, 19.75], [3.706, 8.981, 21.769], [3.744, 3.733, 23.724], [8.952, 5.482, 21.77], [2.452, 5.482, 23.355], [3.495, 9.02, 19.669], [4.794, 8.828, 18.129], [8.88, 8.928, 19.654], [2.451, 8.982, 23.353], [0.778, 0.162, 18.164], [8.994, 0.236, 23.717], [8.993, 7.233, 23.728], [7.7, 8.982, 23.351], [10.212, 5.57, 18.112], [10.368, 0.234, 22.25], [6.553, 3.732, 23.776], [3.703, 5.482, 21.768], [7.702, 1.984, 23.347], [3.743, 7.232, 23.723], [5.118, 0.234, 22.252], [6.555, 0.235, 23.776], [1.303, 3.732, 23.782], [3.522, 5.459, 19.644], [7.7, 5.482, 23.353], [2.434, 5.188, 17.694], [3.92, 5.477, 16.298], [1.305, 0.234, 23.776], [1.303, 7.235, 23.786], [6.552, 7.234, 23.779], [2.858, 4.3, 15.019], [4.829, 0.215, 20.116], [10.369, 8.84, 18.274], [5.115, 3.733, 22.251], [8.954, 8.979, 21.768], [10.176, 2.031, 18.192], [9.852, 0.146, 16.557], [0.98, 1.985, 21.963], [5.115, 7.231, 22.252], [0.175, 6.516, 15.621], [6.241, 7.27, 18.448], [4.928, 5.576, 18.127], [2.349, 0.245, 19.574], [10.205, 3.816, 20.06], [8.037, 9.637, 15.871], [1.613, 5.923, 14.085], [9.554, 1.121, 12.804], [4.118, 9.124, 16.027], [8.356, 0.924, 14.529], [2.269, 9.474, 17.214], [6.232, 3.667, 18.204], [10.466, 3.774, 16.339], [0.538, 4.898, 12.551], [7.666, 1.947, 17.649], [5.551, 6.742, 12.414], [2.326, 2.164, 15.297], [6.164, 0.251, 18.262], [6.964, 8.298, 13.962], [1.272, 7.353, 17.463], [2.948, 7.136, 15.787], [6.02, 10.121, 16.159], [5.543, 4.14, 15.898], [8.226, 7.413, 15.921]]}, "structure_after_r2SCAN": {"cell_angstrom": [10.5, 10.5, 29.0], "elements": "Si Si O O Si O O Si O Si Si Si O O O O Si Si O O O O Si O O O O O Si O Si O O O O O Si O Si O Si O O O O O O O O O Si O Si Si Si Si O Si O O O O O Si Si O O O O O O Si O Hf O Hf O O O O O O O O O Hf O Hf Hf O O O O O O Hf Hf O Hf Hf O O O O O O Hf Hf O Hf Hf Hf O O Hf O Hf O O Hf O Hf O O Hf Hf O Hf O O O O O O Hf O O O O Hf O Hf O O O Tm Gd Gd Tm O O Tm O O O O Gd Tm O Gd O O O O", "tags": "01100001000110100010110101011010010101101011100000010111000111101101010122212111112121121221121211112112222111212221222222221211222111221122111111111111111111111111", "positions_angstrom": [[4.136, 7.156, 6.413], [6.458, 8.043, 12.276], [9.072, 4.994, 10.799], [8.192, 3.64, 8.732], [0.783, 10.255, 6.065], [3.46, 0.611, 9.098], [5.888, 6.121, 8.632], [7.143, 3.968, 14.553], [10.328, 5.417, 8.01], [1.398, 2.364, 6.559], [1.23, 7.497, 5.984], [7.319, 6.851, 14.755], [7.523, 8.204, 11.08], [1.045, 3.868, 6.135], [2.968, 2.732, 10.435], [9.166, 0.664, 8.93], [3.33, 0.616, 7.49], [4.938, 7.411, 9.029], [8.644, 3.607, 15.083], [4.761, 0.127, 6.951], [4.117, 0.245, 14.219], [6.488, 3.162, 13.322], [5.347, 4.935, 7.61], [3.312, 0.402, 11.745], [4.253, 4.158, 8.519], [6.074, 6.919, 15.798], [7.31, 9.97, 7.166], [0.93, 6.149, 10.127], [9.18, 8.315, 10.973], [4.71, 5.647, 6.294], [8.763, 3.544, 10.232], [0.608, 2.029, 7.94], [0.932, 1.259, 5.43], [1.162, 0.75, 10.26], [3.703, 7.352, 7.972], [3.794, 5.091, 11.06], [5.804, 9.42, 7.235], [5.556, 3.268, 10.684], [10.422, 5.758, 11.394], [8.168, 1.87, 6.785], [0.035, 1.45, 9.32], [9.794, 10.191, 6.662], [0.838, 1.726, 14.143], [5.28, 9.144, 12.438], [9.609, 9.757, 11.515], [0.265, 6.257, 5.541], [1.03, 7.616, 7.614], [5.348, 8.243, 6.167], [2.071, 10.156, 7.084], [5.714, 8.797, 8.738], [7.937, 3.423, 7.158], [5.789, 1.071, 12.097], [8.584, 0.428, 7.409], [2.75, 1.122, 10.429], [4.13, 3.83, 10.132], [4.12, 6.561, 11.683], [6.418, 3.913, 6.981], [10.377, 4.962, 6.448], [2.784, 7.264, 5.557], [4.22, 7.563, 10.424], [9.832, 7.17, 11.955], [10.144, 2.674, 10.309], [7.921, 2.563, 11.267], [0.256, 6.779, 8.779], [4.624, 0.094, 12.691], [8.105, 8.675, 17.691], [2.973, 2.084, 6.86], [9.637, 7.831, 9.429], [0.846, 8.879, 5.214], [3.042, 6.99, 12.733], [8.918, 4.305, 6.203], [6.388, 2.535, 11.857], [4.345, 0.046, 23.403], [10.965, 7.044, 21.939], [6.831, 1.795, 21.639], [9.403, 5.354, 19.419], [6.829, 5.294, 21.646], [10.637, 7.001, 19.891], [8.177, 5.423, 17.542], [5.446, 3.585, 19.787], [2.946, 3.479, 19.463], [3.08, 7.083, 19.173], [1.58, 8.792, 21.647], [8.162, 7.012, 19.6], [1.578, 5.295, 21.652], [9.731, 5.253, 16.126], [5.403, 1.804, 17.821], [3.052, 1.795, 23.031], [9.816, 1.859, 15.857], [9.594, 3.543, 23.408], [9.555, 1.8, 21.444], [5.525, 7.034, 19.826], [10.763, 0.043, 19.753], [4.308, 1.801, 21.447], [8.272, 0.065, 19.469], [10.965, 3.544, 21.936], [4.122, 1.771, 19.317], [2.599, 1.86, 17.265], [1.453, 3.536, 18.073], [9.305, 1.767, 19.363], [6.83, 8.793, 21.644], [7.35, 5.464, 13.965], [8.29, 3.533, 19.45], [4.306, 8.792, 21.45], [4.343, 3.544, 23.406], [9.552, 5.293, 21.451], [3.051, 5.293, 23.036], [4.072, 8.863, 19.374], [5.381, 8.646, 17.846], [9.438, 8.738, 19.354], [3.051, 8.793, 23.034], [1.34, -0.009, 17.928], [9.594, 0.047, 23.398], [9.592, 7.044, 23.409], [8.3, 8.792, 23.032], [10.766, 5.332, 17.866], [10.968, 0.044, 21.931], [7.153, 3.543, 23.457], [4.302, 5.293, 21.449], [8.302, 1.795, 23.028], [4.342, 7.043, 23.404], [5.718, 0.045, 21.933], [7.155, 0.046, 23.457], [1.902, 3.542, 23.463], [4.096, 5.263, 19.384], [8.3, 5.293, 23.034], [2.98, 4.976, 17.452], [4.458, 5.297, 16.076], [1.905, 0.045, 23.457], [1.902, 7.046, 23.467], [7.152, 7.045, 23.46], [3.443, 4.113, 14.79], [5.409, 0.019, 19.804], [10.888, 8.702, 17.966], [5.714, 3.544, 21.932], [9.554, 8.79, 21.449], [10.728, 1.856, 17.918], [10.47, 0.005, 16.24], [1.58, 1.796, 21.644], [5.715, 7.042, 21.933], [0.676, 6.386, 15.471], [6.796, 7.084, 18.168], [5.478, 5.41, 17.884], [2.92, 0.073, 19.329], [10.794, 3.612, 19.788], [8.616, 9.388, 15.604], [1.991, 5.616, 13.975], [9.925, 1.128, 12.604], [4.656, 8.919, 15.783], [8.806, 0.79, 14.373], [2.872, 9.279, 17.072], [6.77, 3.496, 17.951], [11.023, 3.586, 16.064], [0.616, 4.862, 12.492], [8.236, 1.79, 17.335], [5.671, 6.616, 12.233], [2.787, 2.01, 15.068], [6.728, 0.07, 17.955], [7.266, 8.1, 13.699], [1.826, 7.161, 17.3], [3.487, 6.946, 15.597], [6.588, 9.895, 15.859], [6.104, 3.978, 15.777], [8.724, 7.105, 15.479]]}, "notes_on_the_results": {"known_limit": "Where our DFT code holds a lanthanide's 4f shell in the core, it uses pslibrary's PAW files with an added f projector. That projector was set by agreement with VASP, so a repeat in VASP isn't wholly independent. "}, "run_times": ["melt and quench of 2 cells with the learned potential PET-MAD, 64 runs (164 atoms): 3,252 to 5,712 s each on 4 vCPUs (AMD EPYC, Intel Xeon).", "r²SCAN relaxation in VASP, 128 runs (164 atoms): 1,380 to 11,804 s each on 16 vCPUs (AMD EPYC, Intel Xeon).", "HSE06 single point in VASP, 4 runs (164 atoms): 1,364 to 2,276 s each on 16 vCPUs (AMD EPYC)."]}